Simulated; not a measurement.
{"formula": "TaNbIr2", "space_group": "P4/mmm", "property": "optical response and colour of a metal", "method": {"name": "r²SCAN", "program": "dft", "known_error": "In our tests on 21 metals, its reflectance near 633 nm missed the measured one by 4 percentage points in the median, but by 19 to 28 in copper, TiN and AuAl₂, and in an earlier test by 38 in VN."}, "notes": ["The spectrum is that of independent particles, without local fields or spin–orbit coupling. The free electrons' damping isn't calculated, but taken as 0.1 eV. The transitions between bands are smeared by 0.1 eV, and their lifetimes, which would smooth peaks and dips, are left out.", "A reflectance is a flat surface's at normal incidence, and the colour is that of its mirror reflection in daylight. They and ε are means over polarisations. The film is free-standing and has that mean ε, and the sunlight is AM1.5G. The sphere is far smaller than the wavelength, and a value for a range is a mean over photon energy.", "The lowest plasmon is taken as the first energy at which ε₁ rises through zero with an ε₂ under 2, or under 5 if that zero is sharp. The strongest peak of energy loss can lie far higher. Over 8 eV ε₁ often grazes zero, so the plasmon can be many eV wide, and another zero could have counted. Its energy hasn't been tested against measurement."], "values": {"unscreened_plasma_energy_of_free_electrons_eV": 7.66, "polarisation_of_plasmon_and_onset": "none, as they are those of the mean ε", "lowest_plasmon_eV": 13.61, "interband_onset_eV": null, "reflectance_percent": {"450 nm": 59, "550 nm": 53, "633 nm": 47, "650 nm": 46}, "permittivity_at_633_nm": {"ε1": 15, "ε2": 18}, "interband_ε2": {"0.5 eV": 34, "0.75 eV": 21, "1 eV": 12, "1.25 eV": 5.6, "1.5 eV": 5.4, "2 eV": 18, "3 eV": 26, "5 eV": 13}, "colour_CIELAB": {"L*": 78, "a*": -3, "b*": -6, "C*": 6}, "sunlight_absorbed_by_an_opaque_piece_percent": 37, "daylight_through_a_10_nm_film_percent": 16, "width_of_hyperbolic_range_eV": 0.0, "absorption_of_a_small_sphere_in_water_um2_per_um3": {"400 to 700 nm": 8.1, "700 to 1350 nm": 7.8}, "mean_interband_ε2_from_800_to_2500_nm": 14}, "structure": {"cell": {"a": 4.054, "c": 3.855}, "sites": [["Ta", "1a", 0, 0, 0], ["Nb", "1c", 0.5, 0.5, 0], ["Ir", "2e", 0, 0.5, 0.5]], "relaxed_in": "r²SCAN", "starting_structure": "a calculated one from the Alexandria database"}, "ground_state": {"method": "r²SCAN", "program": "dft", "energy_above_hull_meV_per_atom": 16, "magnetic_order": "none"}, "notes_on_the_results": {"notes": ["The mean ε₁ first rises through zero at 1.55 eV, but with an ε₂ of 7.3 that is too damped to count as a plasmon. The lowest zero that is sharp, or has little loss, is the plasmon at 13.61 eV.", "Up to 8 eV, the mean ε₂ of the transitions between bands has a local peak of 31 at 2.6 eV. It is already over 1 at 0.3 eV, the lowest energy that is looked at, so no onset is given. A clear window, in which it stays under 1 just above the plasmon, is looked for only where the plasmon lies under 5 eV.", "At 633 nm, depending on the polarisation, it reflects 49% across c and 43% along c, a contrast of 6 points.", "Between 0.5 and 5 eV, a small sphere of it in water absorbs with its most prominent peak at 1.49 eV, where its cross-section for each volume is 23 μm² per μm³ and ε is −3.8 + 6.6i for the polarisation that absorbs most. By 5 eV that cross-section has risen further, to 41. The sphere's plasmon needs ε₁ near −3.5 and a small ε₂.", "From 2.70 eV to 4.87 eV, ε₁ is negative for one polarisation and positive for another. But to count as hyperbolic it has to be larger in size than ε₂ in both, and no such range is 0.05 eV wide. Within that stretch it comes nearest at 3.96 eV, where ε is −5.1 + 15i across c and 4.1 + 16i along c."]}, "run_times": {"this_property": ["r²SCAN single point with independent-particle optics (4 atoms, 896 k-points, 448-point k-mesh for the optics, 72 bands, k·p interpolation between the k-points): 44 s on 4 vCPUs (AMD EPYC)."]}}